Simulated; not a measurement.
{"formula": "PbCrF4", "space_group": "I4/mcm", "property": "band gap", "method": {"name": "HSE06, without phonons or spin–orbit coupling, but for the values that name the coupling", "program": "dft", "known_error": "In our tests on 44 magnetic insulators of 3d metals, HSE06 missed the measured gap, mostly an edge of absorption, by 0.7 eV on average, and was usually too wide."}, "notes": ["The least direct gap is taken within one spin.", "Excitations within a partly filled d shell can absorb light far below this gap.", "That is with the moments along c, and is only an estimate, since a magnet's band edges may be other states in the two methods.", "Coordinates of k are in the reciprocal axes of the conventional cell.", "The remaining notes are on the crystal's structure and ground state.", "r²SCAN+U can choose the wrong magnetic order, or give one to a crystal that really has none."], "caution": "The crystal's structure or ground state is in some doubt; see the notes after the results.", "structure": {"cell": {"a": 5.755, "c": 11.054}, "sites": [["Pb", "4a", 0, 0, 0.25], ["Cr", "4d", 0, 0.5, 0], ["F", "16l", 0.1746, 0.6746, 0.1235]], "relaxed_in": "r²SCAN+U (U = 1 eV on Cr)", "starting_structure": "a calculated one from the Alexandria database"}, "values": {"band_gap_eV": 3.33, "gap_type": "between opposite spins", "valence_top_at": "zone-boundary point k = (0.5, 0.5, 0)", "conduction_bottom_at": "zone-boundary point k = (0, 0, 1)", "least_direct_gap_eV": 3.69, "least_direct_gap_at": "zone-boundary point k = (0, 0, 1)", "band_gap_with_spin_orbit_eV": 3.11, "sizes_of_the_largest_moments_within_atomic_spheres_μB": {"Cr": 3.08}}, "ground_state": {"method": "r²SCAN+U", "program": "dft", "energy_above_hull_meV_per_atom": 38, "band_gap_eV": 2.26, "band_gap_with_spin_orbit_eV": 2.04, "magnetic_order": "ferromagnetic", "kind_of_order_is_decided_in_this_method": false}, "notes_on_the_results": {"notes": ["The valence top is in the majority spin, and the conduction bottom in the other.", "The gap with spin–orbit coupling is HSE06's, less the 0.22 eV that the coupling takes from the gap in r²SCAN+U on this structure.", "The remaining notes are on the crystal's structure and ground state.", "The crystal's relaxation began in space group C2/c with 12 atoms in the primitive cell, and ended within 0.03 Å of the higher symmetry of space group I4/mcm.", "The magnetic order is undecided, since the lowest states are too close to rank with confidence.", "The gap depends on the order: in r²SCAN+U and on the same k-points, another state, with opposed spins and no net moment, has a gap that is 0.14 eV wider."]}, "run_times": {"this_property": ["HSE06 single point with band energies (12 atoms, 48 k-points, bands at 4 k-points, spin-polarised): 44 s on 16 vCPUs (Intel Xeon)."]}}